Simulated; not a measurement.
{"formula": "CdAlNpO6", "space_group": "P-31c", "property": "spin–orbit splittings at the band edges", "method": {"name": "r²SCAN with spin–orbit coupling", "program": "dft", "known_error": "In our tests on 11 semiconductors with no atom heavier than tellurium, r²SCAN's split-off energies were typically 5% under the measured ones (in Carrier and Wei, arXiv:cond-mat/0403409), while its gaps are usually too narrow, and its spin splittings have had only one test against measurement (Sakano et al., arXiv:1205.3005)."}, "notes": ["The bands, and so the gap, were made self-consistent with spin–orbit coupling, with no atom moved.", "The crystal has an inversion, which with time reversal keeps every level twofold, so no band's spins are split.", "The remaining notes are on the crystal's structure and ground state.", "Where empty 5f levels set the gap, that in r²SCAN can be far narrower than a hybrid functional's, and we haven't tested it against measurement.", "With spin–orbit coupling a gap in r²SCAN is usually too narrow, so it needn't be nearer the real one than the gap without."], "values": {"r²SCAN_gap_without_the_coupling_eV": 0.99, "r²SCAN_gap_with_the_coupling_eV": 0.84, "valence_top_at": "M", "conduction_bottom_at": "Γ", "valence_spin_splitting_meV": 0, "valence_spin_splitting_coefficient_α_eV_Å": 0, "conduction_spin_splitting_meV": 0, "conduction_spin_splitting_coefficient_α_eV_Å": 0}, "structure": {"cell": {"a": 5.208, "c": 9.512}, "sites": [["Cd", "2b", 0, 0, 0], ["Al", "2c", "1/3", "2/3", 0.25], ["Np", "2d", "2/3", "1/3", 0.25], ["O", "12i", 0.0154, 0.3696, 0.1412]], "relaxed_in": "r²SCAN", "starting_structure": "a calculated one from the Alexandria database"}, "ground_state": {"method": "r²SCAN", "program": "dft", "energy_above_hull_meV_per_atom": 116, "magnetic_order": "none"}, "notes_on_the_results": {"notes": ["Without the coupling, neither edge is a threefold level that lies clear of the other bands, so no split-off energy is given."]}, "run_times": {"this_property": ["r²SCAN+SOC single point with band energies (18 atoms, 48 k-points, with a search for the band edges over many further k-points): 2.7 min on 16 vCPUs (Intel Xeon)."]}}